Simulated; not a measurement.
{"formula": "Zn2CoTa2O8", "space_group": "C2/c", "property": "band gap", "method": {"name": "HSE06, without phonons or spin–orbit coupling, but for the values that name the coupling", "program": "dft", "known_error": "In our tests on 44 magnetic insulators of 3d metals, HSE06 missed the measured gap, mostly an edge of absorption, by 0.7 eV on average, and was usually too wide."}, "notes": ["The least direct gap is taken within one spin.", "HSE06's band edges were sought on its k-mesh, at points where the ground state's bands lie at or near their edges, and where its own levels pointed to a narrower gap. So a place that symmetry doesn't fix is usually taken from those bands, and is only rough.", "Excitations within a partly filled d shell can absorb light far below this gap.", "That is with the moments along c, and is only an estimate, since a magnet's band edges may be other states in the two methods.", "Coordinates of k are in the reciprocal axes of the conventional cell.", "The remaining notes are on the crystal's structure and ground state.", "r²SCAN+U can choose the wrong magnetic order, or give one to a crystal that really has none."], "caution": "The crystal's structure or ground state is in some doubt; see the notes after the results.", "structure": {"cell": {"a": 19.023, "b": 5.884, "c": 5.216, "beta": 90.1}, "sites": [["Zn", "8f", 0.2197, 0.1536, 0.2643], ["Co", "4e", 0, 0.1431, 0.25], ["Ta", "8f", 0.1145, 0.3401, 0.7622], ["O", "8f", 0.0583, 0.1244, 0.9111], ["O", "8f", 0.0691, 0.3862, 0.4259], ["O", "8f", 0.1793, 0.398, 0.0611], ["O", "8f", 0.1929, 0.1459, 0.6339]], "relaxed_in": "r²SCAN+U (U = 2.3 eV on Co)", "starting_structure": "a calculated one from the Materials Project"}, "values": {"band_gap_eV": 4.19, "gap_type": "indirect", "valence_top_at": "Γ", "conduction_bottom_at": "near k = (0.06, 0.23, −0.4)", "least_direct_gap_eV": 4.38, "least_direct_gap_at": "near k = (0.06, 0.23, −0.4)", "band_gap_with_spin_orbit_eV": 4.18, "sizes_of_the_largest_moments_within_atomic_spheres_μB": {"Co": 2.64}}, "ground_state": {"method": "r²SCAN+U", "program": "dft", "energy_above_hull_meV_per_atom": 12, "band_gap_eV": 3.34, "band_gap_with_spin_orbit_eV": 3.32, "magnetic_order": "ferromagnetic", "kind_of_order_is_decided_in_this_method": false}, "notes_on_the_results": {"notes": ["Both edges belong to the minority spin.", "The gap with spin–orbit coupling is HSE06's, less the 0.01 eV that the coupling takes from the gap in r²SCAN+U on this structure.", "The remaining notes are on the crystal's structure and ground state.", "The magnetic order is undecided, since the lowest states are too close to rank with confidence.", "The gap depends on the order: in r²SCAN+U and on the same k-points, another state, with opposed spins and no net moment, has a gap that is 0.10 eV wider."]}, "run_times": {"this_property": ["HSE06 single point with band energies (26 atoms, 25 k-points, bands at 7 k-points, spin-polarised): 76 s on 16 vCPUs (AMD EPYC)."]}}